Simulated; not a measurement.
{"formula": "Y8IrGa2", "space_group": "C2/m", "property": "Bader charges", "method": {"name": "r²SCAN, with Bader's analysis of the density", "program": "our DFT code", "known_error": "In our tests on over 100 crystals, our DFT code's and VASP's mean charges of an element differed by 0.01 e in the median, and by about 0.3 e at most, in perchlorates, where our DFT code's match a calculation with all the electrons."}, "notes": ["Sites are numbered by element in the order of the structure's list, and are given only where an element's atoms differ by 0.05 e or more.", "A Bader charge is not an oxidation state: in a salt it's usually smaller, and in an alloy it also counts how the atoms share the space.", "Our own script averages the atoms' charges, and gives any maximum of the density on a bond between two like atoms of a non-metal or metalloid to those atoms.", "Electrons between the atoms, as in an electride, count as an atom's unless the density has a maximum there.", "The values leave out spin–orbit coupling."], "values": {"mean_charges_e": {"Y": 1.04, "Ir": -3.42, "Ga": -2.44}, "charges_of_unlike_sites_e": {"Y1": 0.91, "Y2": 1.14, "Y3": 1.11, "Y4": 0.99}, "mean_basin_volumes_Å3": {"Y": 22.1, "Ir": 43.1, "Ga": 37.8}}, "structure": {"cell": {"a": 18.785, "b": 4.933, "c": 6.58, "beta": 104.09}, "sites": [["Y", "4i", 0.0878, 0, 0.4473], ["Y", "4i", 0.1539, 0, 0.9844], ["Y", "4i", 0.2882, 0, 0.6714], ["Y", "4i", 0.4728, 0, 0.2082], ["Ir", "2a", 0, 0, 0], ["Ga", "4i", 0.3158, 0, 0.2465]], "relaxed_in": "r²SCAN", "starting_structure": "a calculated one from the Alexandria database"}, "ground_state": {"method": "r²SCAN", "program": "our DFT code", "energy_above_hull_meV_per_atom": 73, "magnetic_order": "none"}, "run_times": {"this_property": ["Our DFT code, r²SCAN single point with Bader charges (11 atoms, 320 k-points): 20 s on 16 vCPUs (AMD EPYC)."]}}